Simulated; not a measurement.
{"formula": "Li2PaWO6", "space_group": "P-1", "property": "band gap", "method": {"name": "HSE06, without phonons or spin–orbit coupling", "program": "dft", "known_error": "In our one test on a magnet of a 4d or 5d metal HSE06's gap was about 2 eV wider than the measured one, and in 44 magnetic insulators of 3d metals it missed by 0.7 eV on average."}, "notes": ["The least direct gap is taken within one spin.", "Spin–orbit coupling, which is left out, may narrow this gap, as it does those of UO₃'s forms by 0.4 to 1.0 eV (Wei et al., 2025).", "Without it, HSE06's gaps for four of those are 0.3 to 1.3 eV wider than the measured ones.", "HSE06's band edges were sought on its k-mesh, at points where the ground state's bands lie at or near their edges, and where its own levels pointed to a narrower gap. So a place that symmetry doesn't fix is usually taken from those bands, and is only rough.", "HSE06 with spin–orbit coupling isn't set up here for magnets.", "An atomic sphere holds only a third to three quarters of a 4d or 5d ion's spin.", "Coordinates of k are in the reciprocal axes of the conventional cell.", "The remaining notes are on the crystal's structure and ground state.", "Few compounds of Pa have been made, so a missing competing phase is likelier than usual.", "Without a U, r²SCAN can turn an insulating oxide or halide with moments into a metal.", "The magnetic orders were compared without spin–orbit coupling, which is strong on W, and can change which is lowest.", "r²SCAN can give a metal moments that are too large, or that the real one lacks, and can choose the wrong order."], "caution": "Some of these results are doubtful; see the notes after them.", "structure": {"cell": {"a": 5.155, "b": 5.185, "c": 5.842, "alpha": 64.39, "beta": 63.99, "gamma": 60.32}, "sites": [["Li", "2i", 0.2102, 0.197, 0.3852], ["Pa", "1a", 0, 0, 0], ["W", "1h", 0.5, 0.5, 0.5], ["O", "2i", 0.1232, 0.7597, 0.7217], ["O", "2i", 0.2616, 0.5902, 0.2812], ["O", "2i", 0.3924, 0.1297, 0.7259]], "relaxed_in": "r²SCAN", "starting_structure": "a calculated one from the Alexandria database"}, "values": {"band_gap_eV": 1.07, "gap_type": "indirect", "valence_top_at": "near k = (0.56, 0.5, 0.2)", "conduction_bottom_at": "zone-boundary point k = (0, 0.5, 0)", "least_direct_gap_eV": 1.24, "least_direct_gap_at": "near k = (0.56, 0.56, 0.27)", "band_gap_with_spin_orbit_eV": null, "sizes_of_the_largest_moments_within_atomic_spheres_μB": {"W": 0.4}}, "ground_state": {"method": "r²SCAN", "program": "dft", "energy_above_hull_meV_per_atom": 103, "band_gap_eV": 0.0, "band_gap_with_spin_orbit_eV": 0.0, "magnetic_order": "ferromagnetic"}, "notes_on_the_results": {"notes": ["Both edges belong to the majority spin.", "HSE06 can hold up moments and open a false gap in a compound of a 4d or 5d metal that is really a metal, as many ruthenates and molybdates are.", "The structure was relaxed as a metal's, since r²SCAN leaves it no gap."]}, "run_times": {"this_property": ["HSE06 single point with band energies, 2 runs (10 atoms, 180 k-points, spin-polarised): 7.2 min (bands at 9 k-points) and 7.4 min (bands at 14 k-points) on 16 vCPUs (AMD EPYC)."]}}